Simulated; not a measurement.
{"formula": "MnS2", "space_group": "Pa-3", "property": "relaxed structure and ground state", "method": {"name": "PBEsol", "program": "VASP 6.6.1", "in_general": "The crystal is relaxed with density functional theory in VASP, a plane-wave PAW code, using PBEsol, a GGA functional, with spin. DFT starts from a learned potential's guess (PET-MAD or PET-OMat) where that lies near the starting structure, and from the starting structure too where the guess goes far. A few collinear magnetic orders are tried wherever a moment survives, and the relaxation keeps the starting symmetry unless such an order lowers it. All this is at 0 K, for perfectly ordered crystals, without zero-point energy, spin–orbit coupling, a Hubbard U or long-range dispersion forces. VASP gives the energies, forces and stresses, and our own optimiser moves the atoms and the cell, with the stress corrected for the finite cutoff.", "caveats": ["The ground state's runs didn't search the filling of the open d or f shell, so a state of lower energy, perhaps with a gap, may have been missed."]}, "structure": {"cell": {"a": 5.44}, "sites": [["Mn", "4a", 0, 0, 0], ["S", "8c", 0.3803, 0.3803, 0.3803]], "relaxed_in": "PBEsol", "starting_structure": "a measured one from the Crystallography Open Database", "before_relaxation": {"space_group": "Pa-3", "cell": {"a": 6.097}, "sites": [["Mn", "4a", 0, 0, 0], ["S", "8c", 0.4012, 0.4012, 0.4012]]}}, "values": {"volume_Å3_per_atom": 13.42, "density_g_per_cm3": 4.91, "formation_energy_eV_per_atom": -0.57, "band_gap_eV": 0.0, "magnetic_order": "ferromagnetic", "net_spin_moment_μB_per_formula_unit": 1.0, "largest_atomic_spin_moment_μB": 1.02}, "measured": ["The calculation began from the structure of COD 9008044 (Zeitschrift fur Kristallographie 89 182 1934)."], "notes_on_the_results": {"notes": ["Relaxed MnS₂: space group Pa-3, 12 atoms in the primitive cell, 13.42 Å³ per atom, 4.91 g/cm³", "Neighbours: Mn has 6 S at 2.26 Å [MnS₆ octahedron, angles 85 to 95°]. S has 1 S at 2.25 Å and 3 Mn at 2.26 Å. The shortest Mn–Mn distance is 3.85 Å.", "Formation energy: −0.570 eV per atom, from α-Mn (space group I-43m, taken as ferrimagnetic, unlike the real metal) and orthorhombic S₈ (space group Fddd).", "Magnetism: ferromagnetic, with a net moment of 1.00 μB per formula unit (μ₀M = 0.290 T). The moments within atomic spheres, whose radii are about 0.4 of each atom's shortest bond and so grow with it, are Mn 1.02, S −0.05 μB.", "This is the lowest state found from 18 collinear starts. On the structure relaxed from parallel spins, rougher runs with fewer k-points give the states these energies in meV per Mn, by the share of Mn–Mn pairs that are opposed: parallel, 0; 1/4 at 3.85 Å and half at 5.44 Å, +13.9; 2/3 at 3.85 Å and none at 5.44 Å, +15.4; 1/3 at 3.85 Å and 1/3 at 5.44 Å, +15.4. With each relaxed and with the full k-points, the best other state of short period lies 13.3 meV per Mn higher. An order that turns over less often, as with two layers up and two down, or unevenly, as with one spin in four, lies closer to parallel spins, at +12.3 meV per Mn with the full k-points, but isn't counted as the best other state. The list leaves out further states, from +18.5 up.", "The Mn ions lie on a symmetry axis with their d level partly filled, and no run started from a Jahn–Teller distortion that alternates from ion to ion. So PBEsol could have missed a gap that needs such a distortion, or an order of the orbitals or charges.", "Band gap (PBEsol): none, so it is a metal. The density of states at the Fermi level, averaged over about 0.1 eV, is 0.30 per eV per atom. Its spin polarisation is 96%, in favour of the minority spin. It isn't a half-metal: the majority spin has a gap of 0.36 eV, but the Fermi level lies 0.25 eV above it."]}, "run_times": {"this_calculation": ["The learned potential PET-OMat, first guess at the structure, which DFT may not use (12 atoms): 10 s on 4 vCPUs (Intel Xeon).", "VASP, PBEsol single point, 12 runs (12 atoms): from 22 s (128 k-points, light settings) to 3.9 min (432 k-points, spin-polarised) on 16 vCPUs, summing to 16 min.", "VASP, PBEsol single point, 13 runs (spin-polarised): from 1.8 min (24 atoms, 64 k-points, light settings) to 19 min (48 atoms, 108 k-points) on 32 vCPUs, summing to 61 min.", "The learned potential PET-OMat, finite-difference Hessian to precondition DFT's relaxation, 7 runs: from 8 s to 14 s (both of those: 24 atoms) on 4 vCPUs (Intel Xeon), summing to 73 s.", "VASP, PBEsol relaxation, 3 runs (12 atoms, spin-polarised): from 1.7 min (128 k-points, 3 steps) to 8.9 min (5×5×5 k-mesh, 10 steps) on 16 vCPUs, summing to 14 min.", "VASP, PBEsol relaxation, 4 runs (spin-polarised): from 6.7 min (24 atoms, 64 k-points, 3 steps) to 33 min (24 atoms, 24 k-points, 18 steps) on 32 vCPUs, summing to 74 min.", "VASP, PBEsol single point with band energies (12 atoms, 432 k-points, bands at 67 k-points, spin-polarised): 3.8 min on 16 vCPUs (AMD EPYC).", "Together these used 81 vCPU-hours."]}}